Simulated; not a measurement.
{"formula": "TlZnPO4", "space_group": "P2_1", "property": "band gap under pressure", "method": {"name": "r²SCAN, from cells of slightly less and more volume with the shape and atoms relaxed, at 0 K", "program": "dft", "known_error": "In our tests of r²SCAN on nine mostly stiff crystals without moments, the gap's dE/d ln V was on average 1.0 eV from the measured one and its dE/dP 7 meV per GPa, though a soft crystal's error per GPa can be many times that."}, "notes": ["The slopes leave out spin–orbit coupling, which can change them.", "The remaining notes are on the crystal's structure and ground state.", "The gap in r²SCAN is typically 20 to 30% too narrow, by our tests.", "With spin–orbit coupling a gap in r²SCAN is usually too narrow, so it needn't be nearer the real one than the gap without."], "caution": "Some of these results are doubtful; see the notes after them.", "values": {"gap_slope_with_pressure_meV_per_GPa": -3.4, "gap_slope_with_log_volume_eV": 0.15, "least_direct_gap_slope_with_log_volume_eV": -1.84, "hydrostatic_bulk_modulus_GPa": 45.7}, "structure": {"cell": {"a": 8.756, "b": 5.48, "c": 8.774, "beta": 90.91}, "sites": [["Tl", "2a", 0.0022, 0, 0.1888], ["Tl", "2a", 0.4953, 0.5201, 0.6809], ["Zn", "2a", 0.1731, 0.0118, 0.5975], ["Zn", "2a", 0.3286, 0.4863, 0.0742], ["P", "2a", 0.1912, 0.5118, 0.4005], ["P", "2a", 0.3072, 0.9891, 0.9316], ["O", "2a", 0.0321, 0.492, 0.3234], ["O", "2a", 0.2012, 0.3554, 0.5464], ["O", "2a", 0.2191, 0.7803, 0.0105], ["O", "2a", 0.2199, 0.23, 0.9583], ["O", "2a", 0.2264, 0.7809, 0.44], ["O", "2a", 0.3128, 0.4193, 0.2887], ["O", "2a", 0.3206, 0.9357, 0.7601], ["O", "2a", 0.467, 0.0111, 0.0063]], "relaxed_in": "r²SCAN", "starting_structure": "a calculated one from the Materials Project"}, "ground_state": {"method": "r²SCAN", "program": "dft", "energy_above_hull_meV_per_atom": 0, "band_gap_eV": 4.23, "band_gap_with_spin_orbit_eV": 4.0, "magnetic_order": "none"}, "notes_on_the_results": {"notes": ["With 2% less and more volume (steps of 0.02 in ln V), and the shape and atoms relaxed, the pressure changes by +0.96 and −0.87 GPa, which is a bulk modulus of 45.7 GPa. Each 1% of volume changes a by 0.25%, b by 0.17% and c by 0.58%, and the angles too.", "The r²SCAN gap changes by −7 meV when squeezed and by −1 meV when stretched, so dE/d ln V is 0.15 eV and dE/dP is −3.4 meV per GPa. The two sides differ, so that slope is rough.", "The least direct gap changes by +34 meV when squeezed and by −40 meV when stretched, so its dE/d ln V is −1.84 eV and its dE/dP is 40.3 meV per GPa.", "A slope of under 1 eV in the volume is within the method's error, so even its sign is unsure."]}, "run_times": {"this_property": ["r²SCAN relaxation in a fixed cell, 9 runs (28 atoms, 90 k-points): from 24 s (1 step) to 61 s (6 steps) on 16 vCPUs (AMD EPYC), summing to 6.5 min.", "r²SCAN single point with band energies, 3 runs (28 atoms, 24 k-points): from 17 s (bands at 37 k-points) to 27 s (bands at 61 k-points) on 16 vCPUs (AMD EPYC), summing to 64 s.", "Together these used 2.0 vCPU-hours."]}}